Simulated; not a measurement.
{"formula": "Y2ZnS4", "space_group": "Pnma", "property": "effective masses", "method": {"name": "r²SCAN without spin–orbit coupling or phonons, as the bare bands' conductivity masses, averaged over each edge's carriers at 300 K", "program": "The DFT code and BoltzTraP2 26.3.1", "known_error": "In our tests against HSE06 with spin–orbit coupling, r²SCAN's mean masses were 8% off for the electrons of 12 semiconductors and 13% off for the holes of nine, which were mostly too light."}, "notes": ["A carrier's mass is the harmonic mean over directions.", "The distance to the next band is the least at one k-point, among the states within 0.1 eV of the edge.", "The remaining notes are on the crystal's structure and ground state.", "The gap in r²SCAN is typically 20 to 30% too narrow, by our tests."], "caution": "The crystal's structure or ground state is in some doubt; see the notes after the results.", "values": {"electron_mass_mₑ": 0.76, "electron_masses_by_direction_mₑ": {"along b": 0.38, "along a": 1.2, "along c": 2.1}, "electron_density_of_states_mass_mₑ": 1.1, "effective_density_of_conduction_states_at_300_K_per_cm3": 2.8e+19, "conduction_bottom_at": "Γ", "distance_to_the_next_conduction_band_eV": 0.01, "hole_mass_mₑ": 0.9, "hole_masses_by_direction_mₑ": {"along a": 0.67, "along c": 1.1, "along b": 1.1}, "hole_density_of_states_mass_mₑ": 1.0, "effective_density_of_valence_states_at_300_K_per_cm3": 2.5e+19, "valence_top_at": "Γ", "distance_to_the_next_valence_band_eV": 0.0}, "structure": {"cell": {"a": 13.518, "b": 7.892, "c": 6.306}, "sites": [["Y", "4a", 0, 0, 0], ["Y", "4c", 0.2336, 0.25, 0.4947], ["Zn", "4c", 0.4081, 0.25, 0.912], ["S", "4c", 0.0687, 0.25, 0.7414], ["S", "4c", 0.4096, 0.25, 0.2738], ["S", "8d", 0.1679, 0.5158, 0.2463]], "relaxed_in": "r²SCAN", "starting_structure": "a calculated one from the Materials Project"}, "ground_state": {"method": "r²SCAN", "program": "dft", "energy_above_hull_meV_per_atom": 17, "magnetic_order": "none"}, "notes_on_the_results": {"notes": ["The remaining notes are on the crystal's structure and ground state.", "Learned potentials relaxed some other structures of this formula and put them higher, and DFT didn't calculate them, so one may still be lower."]}, "run_times": {"this_property": ["r²SCAN single point with band energies, 6 runs (28 atoms, 18 k-points): from 13 s (bands at 24 k-points) to 57 s (bands at 320 k-points) on 16 vCPUs (AMD EPYC), summing to 4.1 min.", "BoltzTraP2, band interpolation and Boltzmann transport (28 atoms, 9 bands, 621 irreducible k-points): 10 s on 4 vCPUs (AMD EPYC).", "Together these used 66 vCPU-minutes."]}}